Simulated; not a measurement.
{"formula": "WNiPt2", "space_group": "Pmmm", "property": "electric field gradients and quadrupole couplings", "method": {"name": "r²SCAN", "program": "our DFT code", "known_error": "These runs use's own PAW data, which differ from the ground state's."}, "notes": ["The gradients are for atoms at rest. Vzz is the tensor's principal value of largest size. A coupling is the size of eQVzz/h, for the isotope's tabulated quadrupole moment Q (Stone, IAEA, INDC(NDS)-0833, 2021).", "Spin–orbit coupling is left out, which can move the gradients at and beside W and Pt. In our tests it moved some heavy elements' by next to nothing, and Bi's in Bi₂Se₃ by over half.", "We haven't compared a gradient at W and Pt with measurement, so the known error doesn't cover it."], "caution": "Some of these results are doubtful; see the notes after them.", "structure": {"cell": {"a": 2.736, "b": 3.866, "c": 5.345}, "sites": [["W", "1a", 0, 0, 0], ["Ni", "1c", 0, 0, 0.5], ["Pt", "2t", 0.5, 0.5, 0.2537]], "relaxed_in": "r²SCAN", "starting_structure": "a calculated one from the Alexandria database"}, "values": {"sites": {"W": {"Vzz_1e21_V_per_m2": 8.42, "asymmetry": 0.51}, "Ni": {"Vzz_1e21_V_per_m2": 4.67, "asymmetry": 0.43, "isotope": "61Ni", "quadrupole_coupling_size_MHz": 18.3, "highest_NQR_line_MHz": 9.42}, "Pt": {"Vzz_1e21_V_per_m2": 5.24, "asymmetry": 0.82, "Vzz_axis": "along b"}}}, "ground_state": {"method": "r²SCAN", "program": "our DFT code", "energy_above_hull_meV_per_atom": 57, "magnetic_order": "none"}, "notes_on_the_results": {"notes": ["By Löwdin's projections in our DFT code, Pt's d orbitals hold 8.86 electrons, and dxy + dx²−y² − (dxz + dyz)/2 − dz² is +0.04, with z along the axis of Vzz. These counts move charge from anions to cations, so they compare only between sites with like neighbours, and to about 0.03 electron. A positive imbalance makes Vzz more positive, but uneven p orbitals, which aren't counted, often outweigh it.", "The gradient at Pt is what is left of large parts that cancel.", "The gradient at Ni is less sure than the known error says. In our repeats of gradients over 0.3 × 10²¹ V/m² that passed our other checks, our DFT code's and VASP's sizes differed by over a quarter at 17 of 48 sites of Ni, against 4% of the sites of most other elements.", "At W and Ni, a coarser mesh of k-points may change the gradient by up to a quarter, or by 0.04 × 10²¹ V/m² where it is small.", "Where the asymmetry is near 1, Vzz's sign and axis say little."]}, "run_times": {"this_property": ["Our DFT code, r²SCAN single point with electric field gradients (4 atoms, 17,400 k-points): 3.3 min on 4 vCPUs (Intel Xeon).", "Our DFT code, r²SCAN single point with electric field gradients on a coarser k-mesh as a check (4 atoms, 6,930 k-points): 4.0 min on 4 vCPUs (Intel Xeon).", "Our DFT code, r²SCAN single point (4 atoms, 3,672 k-points): 61 s on 4 vCPUs (Intel Xeon).", "Together these used 33 vCPU-minutes."]}}